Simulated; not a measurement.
{"formula": "ZnVO3", "space_group": "P-1", "property": "surface energy and band edges", "of": {"face": "(0 1 -2)", "termination": "2 O, with ZnV at 0.10 Å, 2 O at 0.22 Å and VO2 at 0.41 Å beneath it as cut"}, "method": {"name": "r²SCAN on a slab", "program": "dft", "known_error": "Magnets with a gap are untested, and on ten faces of other crystals ionisation energies were on average 0.8 eV too low in r²SCAN and 0.4 eV off in HSE06, and up to 1.7 and 1.1 too low."}, "notes": ["The slab was started in the crystal's magnetic order, and no other was tried at the face.", "The band edges given are the crystal's own.", "The surface stress is rough: in our test on one face of a metal, it went from 0.8 to 1.9 N/m with the mesh and the thickness.", "The moments are sizes, for each element's outermost atoms, however deep those lie. Each is within a sphere whose radius is about 0.4 of its atom's shortest bond, so a change in that bond at the face changes the value by that alone.", "The cut breaks 10.6 V–O (1.74 to 2.16 Å) and 8.0 Zn–O (1.92 to 2.05 Å) bonds per nm², for the two new faces together.", "The slab's atoms weren't shaken in DFT, so any distortion that orders the orbitals at the face may have been missed. In our tests with a U on six faces whose ions have a choice of orbitals, shaking lowered two surface energies, by 12 and 23%.", "The slab is bare and stoichiometric. A learned potential (PET-OMat) chose its cut and starting positions, from which r²SCAN relaxed it, with its middle held. A reconstruction may have been missed.", "The remaining notes are on the crystal's structure and ground state.", "r²SCAN can choose the wrong magnetic order, or give one to a crystal that really has none."], "caution": "Some of these results are doubtful; see the notes after them.", "structure": {"cell": {"a": 5.143, "b": 6.088, "c": 6.829, "alpha": 82.7, "beta": 86.11, "gamma": 87.03}, "sites": [["Zn", "2i", 0.2058, 0.1493, 0.2609], ["Zn", "2i", 0.2873, 0.6435, 0.9292], ["V", "2i", 0.2371, 0.2127, 0.7679], ["V", "2i", 0.2552, 0.6157, 0.4151], ["O", "2i", 0.0717, 0.6197, 0.1754], ["O", "2i", 0.1051, 0.2991, 0.4917], ["O", "2i", 0.1433, 0.9433, 0.8013], ["O", "2i", 0.3651, 0.2677, 0.0102], ["O", "2i", 0.3967, 0.8696, 0.3484], ["O", "2i", 0.4088, 0.5276, 0.6716]], "relaxed_in": "r²SCAN", "starting_structure": "a calculated one from the Alexandria database", "slab": {"atoms": 240, "thickness_A": 16.8, "surface_cell": {"a": 10.29, "b": 15.21, "gamma": 105.4}}}, "values": {"surface_energy_J_per_m2": 1.08, "ionisation_energy_eV": 5.33, "electron_affinity_eV": 4.84, "work_function_eV": 5.05, "gap_at_face_eV": 0.0, "tensile_surface_stress_averaged_over_directions_N_per_m": 0.2, "outer_atoms_move_out_from_slab_middle_A": {"O": 0.18}, "moment_within_spheres_of_topmost_atoms_μB": {"V": 0.75}, "their_moment_within_spheres_in_the_crystal_μB": {"V": 0.79}}, "ground_state": {"method": "r²SCAN", "program": "dft", "energy_above_hull_meV_per_atom": 21, "magnetic_order": "ferromagnetic"}, "notes_on_the_results": {"notes": ["Relaxing forms new Zn–O bonds of 1.95 Å in place of severed ones.", "It moves O atoms by up to 1.5 Å, so the values are of a face that has rearranged, and may no longer end as it was cut.", "The slab has next to no gap. That may be because its faces have states of their own, but also because its d or f electrons have filled other orbitals than in the crystal, so all its values are doubtful.", "HSE06 wasn't run on this slab, and so gives no band edges, but it gives the crystal a gap of 2.52 eV.", "In r²SCAN+U (U = 1 eV on V) the crystal has a gap of 0.42 eV. Here it's relaxed and cut without the U, which our slabs keep only for closed shells, or for magnets with a clear gap. The slab's d or f electrons may still have settled in other orbitals than the crystal's, which isn't checked directly.", "The remaining notes are on the crystal's structure and ground state.", "The crystal's relaxation began in space group C2/c with 20 atoms in the primitive cell, and didn't keep that symmetry.", "Another structure of this formula, one built by analogy with a form of MgVO₃, in space group Cmcm, lies 15 meV per atom below the crystal.", "Without a U, the gap in r²SCAN of a compound with moments on an open d shell can be several times too narrow."]}, "run_times": {"this_property": ["The learned potential PET-OMat, first guess at the structure, which DFT may not use (40 atoms): 13 s on 4 vCPUs (AMD EPYC).", "The learned potential PET-OMat, screening and relaxations of candidate slabs, 5 runs: from 10 s (at most 96 atoms) to 11 min (at most 200 atoms, 10 faces) on 16 vCPUs (AMD EPYC), summing to 22 min.", "r²SCAN relaxation in a fixed cell, 5 runs (spin-polarised, cell with vacuum): from 2.1 min (80 atoms, 9 k-points, 8 steps) to 26 min (240 atoms, 6 k-points, 15 steps) on 16 vCPUs (AMD EPYC), summing to 44 min.", "r²SCAN relaxation in a fixed cell (240 atoms, 12 k-points, spin-polarised, cell with vacuum, 8 steps): 14 min on 32 vCPUs (AMD EPYC).", "r²SCAN single point, 9 runs (spin-polarised): from 26 s (80 atoms, 4 k-points, cell with vacuum) to 3.4 min (40 atoms, 576 k-points) on 16 vCPUs, summing to 13 min.", "r²SCAN single point (240 atoms, 24 k-points, spin-polarised, cell with vacuum): 8.6 min on 32 vCPUs (Intel Xeon).", "r²SCAN single point with band energies (240 atoms, 24 k-points, bands at 14 k-points, spin-polarised, cell with vacuum): 19 min on 32 vCPUs (Intel Xeon).", "r²SCAN single point with band energies, 3 runs (spin-polarised): from 8 s (20 atoms, 36 k-points, bands at 1 k-point) to 4.3 min (120 atoms, 16 k-points, bands at 20 k-points, cell with vacuum) on 16 vCPUs (AMD EPYC), summing to 4.7 min.", "HSE06 single point with band energies (20 atoms, 36 k-points, bands at 5 k-points, spin-polarised): 62 s on 16 vCPUs (AMD EPYC).", "HSE06 single point (80 atoms, 4 k-points, spin-polarised, cell with vacuum): 4.8 min on 16 vCPUs (AMD EPYC).", "Together these used 46 vCPU-hours.", "These runs were for 3 cuts of its faces together."]}}